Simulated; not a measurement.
{"formula": "SnNb5Se8", "space_group": "C2/m", "property": "surface energy and work function", "of": {"face": "(0 1 0)", "termination": "SnNb5Se8, with SnNb5Se8 at 1.73 Å beneath it as cut"}, "method": {"name": "r²SCAN on a slab", "program": "dft", "known_error": "In our r²SCAN tests, work functions were 0.2 eV too low on average and up to 0.7 (37 faces of 16 crystals), and five elements' mean surface energies within 21% of measurement; compounds' are untested."}, "notes": ["The slab was started in the crystal's magnetic order, and no other was tried at the face.", "The surface stress is rough: in our test on one face of a metal, it went from 0.8 to 1.9 N/m with the mesh and the thickness.", "The cut breaks 11.7 Nb–Se (2.54 to 2.77 Å), 9.4 Nb–Nb (3.02 to 3.45 Å), 4.7 Sn–Se (3.28 to 3.44 Å) and 1.2 Sn–Sn (3.45 Å) bonds per nm², for the two new faces together.", "The slab is bare and stoichiometric. A learned potential (PET-OMat) chose its cut and starting positions, from which r²SCAN relaxed it, with its middle held. A reconstruction may have been missed, and no other thickness was tried.", "The values leave out spin–orbit coupling."], "caution": "Some of these results are doubtful; see the notes after them.", "values": {"surface_energy_J_per_m2": 0.71, "work_function_eV": 4.57, "tensile_surface_stress_averaged_over_directions_N_per_m": 0.0, "outer_atoms_move_out_from_slab_middle_A": {"Nb": {"least": -0.59, "greatest": -0.42}, "Se": {"least": 0.14, "greatest": 0.4}, "Sn": -0.53}}, "structure": {"cell": {"a": 18.653, "b": 3.451, "c": 9.376, "beta": 103.19}, "sites": [["Sn", "2a", 0, 0, 0], ["Nb", "2d", 0, 0.5, 0.5], ["Nb", "4i", 0.1404, 0, 0.5015], ["Nb", "4i", 0.2128, 0, 0.8722], ["Se", "4i", 0.0691, 0, 0.6992], ["Se", "4i", 0.2597, 0, 0.3402], ["Se", "4i", 0.3493, 0, 0.9908], ["Se", "4i", 0.4146, 0, 0.6904]], "relaxed_in": "r²SCAN", "starting_structure": "a calculated one from the Materials Project", "slab": {"atoms": 84, "thickness_A": 10.4, "surface_cell": {"a": 9.38, "b": 18.65, "gamma": 103.2}}}, "ground_state": {"method": "r²SCAN", "program": "dft", "energy_above_hull_meV_per_atom": 115, "magnetic_order": "none"}, "notes_on_the_results": {"notes": ["Relaxing moves Sn atoms by up to 1.0 Å, so the values are of a face that has rearranged, and may no longer end as it was cut.", "Relaxed in a learned potential, the crystal itself gains a little by distorting, which may have lowered this surface energy by up to 0.06 J/m²."]}, "run_times": {"this_property": ["The learned potential PET-OMat, first guess at the structure, which DFT may not use (14 atoms): 9 s on 4 vCPUs (AMD EPYC).", "The learned potential PET-OMat, screening and relaxations of candidate slabs, 4 runs (at most 96 atoms): from 1.8 min (1 face) to 11 min (15 faces) on 16 vCPUs (AMD EPYC), summing to 18 min.", "r²SCAN relaxation in a fixed cell, 5 runs (spin-polarised, cell with vacuum): from 6.4 min (28 atoms, 33 k-points, 7 steps) to 11 min (70 atoms, 12 k-points, 9 steps) on 16 vCPUs, summing to 40 min.", "r²SCAN single point, 15 runs: from 47 s (14 atoms, 768 k-points) to 6.6 min (56 atoms, 32 k-points, spin-polarised, cell with vacuum) on 16 vCPUs (AMD EPYC), summing to 58 min.", "Together these used 31 vCPU-hours.", "These runs were for 4 cuts of its faces together."]}}